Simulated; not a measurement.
{"formula": "ScTaIr2Sb2", "space_group": "Pmn2_1", "property": "band gap", "method": {"name": "HSE06, without phonons or spin–orbit coupling, but for the values that name the coupling", "program": "dft", "known_error": "In our tests on nine compounds of Pd, Pt or Ir without moments, none an oxide, fluoride or chloride, HSE06 missed the measured gap by 0.3 eV on average, either way."}, "notes": ["In our tests on eight semiconductors of Ru or Ir, HSE06's gaps were 0.3 eV wider than measured on average, and r²SCAN's were the nearer in six.", "HSE06's band edges were sought on its k-mesh, at points where the ground state's bands lie at or near their edges, and where its own levels pointed to a narrower gap. So a place that symmetry doesn't fix is usually taken from those bands, and is only rough.", "The change that spin–orbit coupling makes to the gap is from HSE06 made self-consistent with it.", "Coordinates of k are in the reciprocal axes of the conventional cell."], "structure": {"cell": {"a": 4.419, "b": 8.841, "c": 6.244}, "sites": [["Sc", "2a", 0, 0.1243, 0], ["Ta", "2a", 0, 0.623, 0.013], ["Ir", "2a", 0, 0.3865, 0.2726], ["Ir", "2a", 0, 0.8612, 0.2415], ["Sb", "2a", 0, 0.12, 0.4972], ["Sb", "2a", 0, 0.6315, 0.5181]], "relaxed_in": "r²SCAN", "starting_structure": "a calculated one from the Open Quantum Materials Database"}, "values": {"band_gap_eV": 1.28, "gap_type": "indirect", "valence_top_at": "Γ", "conduction_bottom_at": "near k = (0.44, 0, 0)", "least_direct_gap_eV": 1.64, "least_direct_gap_at": "Γ", "band_gap_with_spin_orbit_eV": 1.11, "least_direct_gap_with_spin_orbit_eV": 1.55}, "ground_state": {"method": "r²SCAN", "program": "dft", "energy_above_hull_meV_per_atom": 0, "band_gap_eV": 0.86, "band_gap_with_spin_orbit_eV": 0.72, "magnetic_order": "none"}, "run_times": {"this_property": ["HSE06 single point with band energies, 2 runs (12 atoms): 22 s (16 k-points, bands at 1 k-point) and 63 s (90 k-points, bands at 4 k-points) on 16 vCPUs (AMD EPYC).", "HSE06+SOC single point with band energies (12 atoms, 16 k-points, bands at 1 k-point): 2.8 min on 16 vCPUs (AMD EPYC).", "Together these used 67 vCPU-minutes."]}}